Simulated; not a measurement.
{"formula": "Ba3Mn2HfO9", "space_group": "P6_3/mmc", "property": "band gap and magnetic moments under pressure", "method": {"name": "r²SCAN+U (U = 1.7 eV on Mn), from cells of slightly less and more volume with the shape and atoms relaxed, at 0 K", "program": "dft", "known_error": "In our tests of r²SCAN on nine mostly stiff crystals without moments, the gap's dE/d ln V was on average 1.0 eV from the measured one and its dE/dP 7 meV per GPa, though a soft crystal's error per GPa can be many times that, and those tests say nothing of a magnet's slopes."}, "notes": ["The slopes leave out spin–orbit coupling, which can change them.", "The remaining notes are on the crystal's structure and ground state.", "In our tests on oxides, the gap in r²SCAN with a U missed measured ones by 0.5 eV on average, and was about as often too wide as too narrow.", "r²SCAN+U can choose the wrong magnetic order, or give one to a crystal that really has none."], "values": {"gap_slope_with_pressure_meV_per_GPa": 34.9, "gap_slope_with_log_volume_eV": -5.11, "least_direct_gap_slope_with_log_volume_eV": -4.47, "log_moment_slope_with_log_volume": 0.43, "hydrostatic_bulk_modulus_GPa": 146}, "structure": {"cell": {"a": 5.73, "c": 14.01}, "sites": [["Ba", "2b", 0, 0, 0.25], ["Ba", "4f", "1/3", "2/3", 0.0947], ["Mn", "4f", "1/3", "2/3", 0.6588], ["Hf", "2a", 0, 0, 0], ["O", "6h", 0.522, 0.044, 0.25], ["O", "12k", 0.172, 0.344, 0.5845]], "relaxed_in": "r²SCAN+U (U = 1.7 eV on Mn)", "starting_structure": "a guess, made by putting other elements into another crystal's structure, and relaxing or resizing it with learned potentials"}, "ground_state": {"method": "r²SCAN+U", "program": "dft", "energy_above_hull_meV_per_atom": 3, "band_gap_eV": 2.76, "band_gap_with_spin_orbit_eV": 2.75, "magnetic_order": "antiferromagnetic"}, "notes_on_the_results": {"notes": ["With 2% less and more volume (steps of 0.02 in ln V), and the shape and atoms relaxed, in the same magnetic order, the pressure changes by +3.07 and −2.79 GPa, which is a bulk modulus of 146 GPa. Each 1% of volume changes a by 0.35% and c by 0.30%.", "The r²SCAN+U gap changes by +101 meV when squeezed and by −103 meV when stretched, so dE/d ln V is −5.11 eV and dE/dP is 34.9 meV per GPa.", "The least direct gap changes by +89 meV when squeezed and by −90 meV when stretched, so its dE/d ln V is −4.47 eV and its dE/dP is 30.5 meV per GPa.", "The integral of the spin density's size, which is 0.45 μB per atom, changes by −0.85% when squeezed and by +0.89% when stretched, so d ln m/d ln V is 0.43."]}, "run_times": {"this_property": ["r²SCAN+U relaxation in a fixed cell, 5 runs (30 atoms, 147 k-points, spin-polarised): from 50 s (3 steps) to 94 s (5 steps) on 16 vCPUs (AMD EPYC), summing to 5.3 min.", "r²SCAN+U single point with band energies, 3 runs (30 atoms, 147 k-points, spin-polarised): from 31 s (bands at 35 k-points) to 36 s (bands at 22 k-points) on 16 vCPUs (AMD EPYC), summing to 1.7 min.", "Together these used 1.9 vCPU-hours."]}}